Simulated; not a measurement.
{"formula": "Nb4Ir5Al", "space_group": "P4/mmm", "property": "orbital make-up of the electronic states", "method": {"name": "r²SCAN, with Löwdin's projections of the states", "program": "our DFT code", "known_error": "In our tests on 61 crystals, our DFT code and VASP agreed within 0.05 eV on a centre and 1 point on a share nine times in ten, but another choice of orbitals often changes a share by 10 to 60% of itself, and typically moves a centre by 0.1 eV, or by 0.3 for an early metal's d and 0.7 for a metal's p."}, "notes": ["Our DFT code projects the states on free atoms' orbitals, made orthogonal by Löwdin's method, and our own script averages over energy, so counts and shares are approximate.", "A shell's centre is the mean energy of the middle 80% of its filled states, over all its element's atoms, and its marks are the means around their 10% and 90% points. Its count includes its share of the bonds, so a formally empty shell has one too.", "Energies are from the Fermi level, and states are counted down to −12 eV, or −17 for Nb 4d and Al 3p. A shell may have gaps between its marks, so its centre is a mean and needn't be a level. Weight in a distant band can pull a mark far out, and the centre too.", "Densities of states are of both spins, and are converged to about 5%, except beside narrow peaks and in dips. Those at the Fermi level are averaged over about 0.1 eV, so beside a steep edge they take in its tail.", "The rest of the states lies in shells that aren't named, such as most elements' outer s, or in no orbital, as between the atoms. Most metals' empty p shells aren't projected on, so their neighbours' counts and shares take in part of that weight.", "These states are calculated without spin–orbit coupling, which would split Ir 5d."], "structure": {"cell": {"a": 2.88, "c": 18.527}, "sites": [["Nb", "2g", 0, 0, 0.1035], ["Nb", "2g", 0, 0, 0.3114], ["Ir", "1c", 0.5, 0.5, 0], ["Ir", "2h", 0.5, 0.5, 0.2069], ["Ir", "2h", 0.5, 0.5, 0.4146], ["Al", "1b", 0, 0, 0.5]], "relaxed_in": "r²SCAN", "starting_structure": "a calculated one from the Alexandria database"}, "values": {"filled_shells": {"Nb 4d": {"electrons_per_atom": 4.1, "centre_eV": -2.74, "lower_mark_eV": -5.4, "upper_mark_eV": -0.4}, "Ir 5d": {"electrons_per_atom": 7.9, "centre_eV": -3.27, "lower_mark_eV": -5.3, "upper_mark_eV": -1.2}, "Al 3p": {"electrons_per_atom": 2.2, "centre_eV": -4.79, "lower_mark_eV": -8.4, "upper_mark_eV": -1.1}}, "states_at_the_fermi_level_per_eV_per_atom": 0.65, "mean_states_per_eV_per_atom_in_ranges_from_the_fermi_level": {"−1.5 to 0 eV": 0.83, "−0.3 to 0 eV": 0.69, "0 to 0.3 eV": 0.63, "0 to 1.5 eV": 0.45}, "shares_at_the_fermi_level_percent": {"Nb 4d": 58, "Ir 5d": 29, "Al 3p": 2, "the rest": 12}, "states_at_the_fermi_level_per_eV_per_atom_of_its_element": {"Nb 4d": 0.95, "Ir 5d": 0.38, "Al 3p": 0.11}}, "ground_state": {"method": "r²SCAN", "program": "our DFT code", "energy_above_hull_meV_per_atom": 5, "magnetic_order": "none"}, "notes_on_the_results": {"notes": ["Within 1.5 eV of the Fermi level the density of states, per eV and atom and averaged over about 0.1 eV, is highest (1.02) at −0.60 eV. Within 1.5 eV of the Fermi level it is lowest (0.30) at +1.00 eV."]}, "run_times": {"this_property": ["Our DFT code, r²SCAN single point with density of states (10 atoms, 432 k-points, 2,116-point k-mesh for the density of states): 21 s on 16 vCPUs (AMD EPYC)."]}}